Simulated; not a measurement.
{"formula": "Y9Al3O2", "space_group": "P-3m1", "property": "relaxed structure and formation energy", "method": {"name": "r²SCAN", "program": "dft", "known_error": "On alloys and other crystals with few anions or none in our tests, it missed measured formation enthalpies by 0.05 eV per atom and volumes by 1.5% on average. Its competing phases and elements may have used one too. Put on one zero, their energies agreed within 0.13 meV per atom in nine of ten, but about one magnetic run in fifty ended in another state."}, "notes": ["A learned potential took the relaxation's first steps, and DFT finished it. No distortion of lower symmetry was looked for, except any that an order of spins or orbitals brings, so the crystal may be unstable against one.", "The hull is built from a list of measured and predicted phases of these elements, in the same method. Most of those were relaxed by a learned potential and then loosely by DFT, which in a few left the potential's cell as it was.", "In our tests the cohesive energies of 22 transition metals missed by 0.4 eV per atom on average, and a compound carries its elements' errors in proportion.", "The states at the Fermi level are averaged over about 0.1 eV.", "A label such as Y1 counts that element's sites, in the structure's order.", "The formation energy is relative to hcp Y (ferromagnetic in r²SCAN, unlike the real metal; the moments lower it by about 40 meV per atom), fcc Al and O₂ molecules.", "Our list of phases has no other structure of this formula, so none was compared."], "caution": "Some of these results are doubtful; see the notes after them.", "values": {"formation_energy_eV_per_atom": -1.088, "energy_above_hull_meV_per_atom": 49, "cohesive_energy_eV_per_atom": 4.91, "band_gap_eV": 0.0, "states_at_fermi_level_per_eV_per_atom": 0.62, "unenhanced_sommerfeld_coefficient_mJ_per_K2_per_mol_of_atoms": 1.46, "density_g_per_cm3": 4.67, "volume_Å3_per_atom": 23.2, "magnetic_order": "ferromagnetic", "kind_of_order_is_decided_in_this_method": true, "net_moment_μB_per_formula_unit": 2.88, "dimensions_of_bonding": 3, "is_polar": false, "nearest_neighbours_Å": {"Y–O": 2.35, "Y–Al": 3.37}, "neighbours": {"Y1": "2 O at 2.35 Å (180° apart), 8 Y (4 at 3.36 and 4 at 3.37 Å) and 4 Al at 3.37 Å", "Y2": "1 O at 2.41 Å, 8 Y (2 at 3.35, 2 at 3.36 and 4 at 3.39 Å) and 4 Al at 3.37 Å", "Al1": "12 Y at 3.37 Å [cuboctahedron]", "Al2": "12 Y at 3.37 Å [cuboctahedron]", "O": "6 Y (3 at 2.35 and 3 at 2.41 Å) [OY₆ octahedron]"}, "lowest_mixture_of_other_formulas": [{"formula": "Y2Al", "space_group": "Pnma", "share_of_atoms": 0.643, "formation_energy_eV_per_atom": -0.336, "structure_is_from": "the Materials Project"}, {"formula": "Y2O3", "space_group": "Ia-3", "share_of_atoms": 0.238, "formation_energy_eV_per_atom": -3.871, "structure_is_from": "the Materials Project"}, {"formula": "Y", "share_of_atoms": 0.119}], "energy_above_that_mixture_meV_per_atom": 49}, "structure": {"cell": {"a": 6.738, "c": 8.26}, "sites": [["Y", "3e", 0.5, 0, 0], ["Y", "6i", 0.1675, 0.8325, 0.3325], ["Al", "1a", 0, 0, 0], ["Al", "2d", "1/3", "2/3", 0.6669], ["O", "2d", "1/3", "2/3", 0.1587]], "relaxed_in": "r²SCAN", "before_relaxation": {"source": "a guess, made by putting other elements into a known structure and scaling its cell", "space_group": "P-3m1", "cell": {"a": 6.716, "c": 8.248}, "sites": [["Y", "3e", 0.5, 0, 0], ["Y", "6i", 0.1683, 0.8317, 0.3316], ["Al", "1a", 0, 0, 0], ["Al", "2d", "1/3", "2/3", 0.6675], ["O", "2d", "1/3", "2/3", 0.1583]]}}, "notes_on_the_results": {"notes": ["DFT often gives a metal weak moments that the real one lacks, so this one's may not be real."]}, "run_times": {"relaxation_and_ground_state": ["The learned potential PET-MAD, first guess at the structure, which DFT may not use (14 atoms): 13 s on 4 vCPUs (Intel Xeon).", "r²SCAN single point, 6 runs (14 atoms): from 9 s (135 k-points, light settings) to 53 s (135 k-points, spin-polarised, light settings) on 4 vCPUs (AMD EPYC), summing to 2.3 min.", "r²SCAN single point, 6 runs (spin-polarised): from 8 s (14 atoms, 144 k-points, light settings) to 44 s (28 atoms, 72 k-points, light settings) on 16 vCPUs (AMD EPYC), summing to 2.1 min.", "r²SCAN relaxation, 2 runs (14 atoms, 144 k-points, 4 steps): 9 s and 14 s (spin-polarised) on 16 vCPUs (AMD EPYC).", "r²SCAN single point with band energies (14 atoms, 288 k-points, bands at 104 k-points, spin-polarised): 16 s on 16 vCPUs (AMD EPYC).", "Together these used 55 vCPU-minutes."]}}